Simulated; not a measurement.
{"formula": "Sr2Ge", "space_group": "Pnma", "property": "large polarons", "method": {"name": "r²SCAN, by Fröhlich's model and Feynman's solution of it, from the band masses, the Born charges and the vibrations at Γ", "program": "dft", "known_error": "In our tests on six simple semiconductors and halides, the electrons' coupling lay within 20% of the value that follows from measurements in five (listed by Devreese, arXiv:cond-mat/0004497) and was half of it in CuCl (whose measured phonon we took from memory), and holes, edges of d or f bands and compounds of Pb, Bi or Po weren't tested."}, "notes": ["Masses are in electron masses, at the polar phonons' energy from each band edge, and α is the Fröhlich coupling. The model leaves out short-range forces, which can trap a carrier whatever its α."], "caution": "Some of these results are doubtful; see the notes after them.", "values": {"electron_frohlich_coupling": 0.585, "electron_polaron_binding_meV": 10, "electron_polaron_mass_m_e": 0.3, "hole_frohlich_coupling": 0.802, "hole_polaron_binding_meV": 14, "hole_polaron_mass_m_e": 0.52, "mean_longitudinal_polar_phonon_meV": 17}, "structure": {"cell": {"a": 8.161, "b": 5.166, "c": 9.586}, "sites": [["Sr", "4c", 0.018, 0.25, 0.1737], ["Sr", "4c", 0.1502, 0.25, 0.5793], ["Ge", "4c", 0.2533, 0.25, 0.8994]], "relaxed_in": "r²SCAN", "starting_structure": "a measured one from the Crystallography Open Database"}, "ground_state": {"method": "r²SCAN", "program": "dft", "energy_above_hull_meV_per_atom": 0, "magnetic_order": "none"}, "notes_on_the_results": {"notes": ["ε∞ is 12.82 and ε₀ is 24.9, and 1/ε∞ − 1/ε₀, as a mean over directions, is 0.0378. The longitudinal polar modes that screen most lie between 12 and 21 meV.", "Electrons, at Γ: the conductivity mass is 0.26, and α uses ⟨√m⟩² = 0.30. Summed over the polar modes, α is 0.58, and with a mean phonon of 17 meV the length √(ħ/2mω) is 26.9 Å. The polaron is bound by 10.2 meV, and its mass is 0.30. With the band's anisotropy, the coupling adds to the polaron's mass, to first order, as α = 0.72 would in a round band. By direction and band, the masses run from about 0.13 to 0.60 or more, so one mass stands for them only roughly.", "Holes, at Γ: the conductivity mass is 0.42, and α uses ⟨√m⟩² = 0.58, over 2 bands. Summed over the polar modes, α is 0.80, and with a mean phonon of 17 meV the length √(ħ/2mω) is 19.6 Å. The polaron is bound by 14.0 meV, and its mass is 0.52. With the band's anisotropy, the coupling adds to the polaron's mass, to first order, as α = 1.16 would in a round band. By direction and band, the masses run from about 0.11 to 4.4 or more, so one mass stands for them only roughly.", "Each band within 0.12 eV of an edge is calculated out to 0.4 Å⁻¹ from it, and interpolated smoothly between the calculated directions. The conductivity mass is from the carriers' mean squared speed in those bands, by Boltzmann's weights. Their kT is set to two fifths of the phonons' energy, so that a parabolic band's current would be carried at that energy.", "For the coupling and the range of masses, a band is taken as a parabola in each direction, which understates α and the polaron's mass where it flattens further out. Where it doesn't reach the phonons' energy, the parabola is fitted where it comes nearest to that, and is rough. In the coupling, a split-off band counts by its Boltzmann factor at 300 K, or is left out if it's over 0.04 eV away and flat in some direction. A polaron's mass is the conductivity mass times the factor that Feynman's whole solution gives for the ellipsoid that best fits its band.", "With so narrow a calculated gap, ε∞ and a light band's mass can be far off, and the polarons' values with them.", "The remaining notes are on the crystal's structure and ground state.", "At its size, the gap in r²SCAN is typically 20 to 40% too narrow, by our tests, and can be under half the real one."]}, "run_times": {"this_property": ["r²SCAN DFPT Γ-point phonons, permittivity and Born charges with their ground state (12 atoms, 108 k-points, 108-point k-mesh for the density and further k-points of its own for the field's response): 2.0 min on 16 vCPUs (AMD EPYC).", "r²SCAN single point with band energies (12 atoms, 60 k-points, bands at 56 k-points): 11 s on 16 vCPUs (AMD EPYC).", "r²SCAN single point with band energies (12 atoms, 60 k-points, bands at 169 k-points): 71 s on 4 vCPUs (Intel Xeon).", "Together these used 40 vCPU-minutes."]}}